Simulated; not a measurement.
{"property": "migration barrier, by several methods", "host": "Y3Al5O12", "host_structure": "garnet", "defect": "interstitial N", "charge": 3, "unpaired_electrons": 0, "definition": "The highest point of the lowest path that was found on which the guest can travel without end in at least one direction, counted from the defect's lowest form (a form is a relaxed local minimum), at a fixed charge and spin. As for diffusion in equilibrium, the path needn't pass through that form, though a guest that starts there has to get out of it first. The guest may take a host atom's site while that atom stays beside it (within 3.3 Å for the lowest form, unless the path has a lower one, and about 4.7 Å on the way, or 0.3 Å more in the larger cell). It leaves out the energy to form the defect, and any trapping at others. That path is r²SCAN's, for travel in all three dimensions. A rough first look in r²SCAN tried the charges +3, +1, −1 and −3. This one was taken as the lowest of those over part of the gap. It needn't be the stable one at a given Fermi level.", "in_every_method": "The structures are r²SCAN's, in fixed supercells on the host's r²SCAN lattice, and the other methods' values are at those. A method shares the doubts of those that it builds on. There is no zero-point, thermal or spin–orbit term, and the two functionals have no added dispersion term. The values are for supercells with no spin polarisation, and a state with opposite moments on two parts of the defect can be lower. A charged cell has a uniform background, and no correction, which would nearly cancel in a barrier.", "check_against_measurements": "The only measured barriers of interstitials in oxides were of H, Li and He in TiO₂, SnO₂ and In₂O₃. The methods agreed far better with each other than with those. The search can miss a lower form or path, which no later method would mend, and a measured barrier can include trapping or be along a harder direction.", "methods": [{"method": "r²SCAN", "program": "dft", "how": "Plane-wave PAW DFT, on the host's r²SCAN lattice, with the supercell fixed and all atoms free. Forms were relaxed from many starts and joined by climbing-image elastic bands, in r²SCAN at 420 eV, in 80 sites with one mean-value k-point. The search then went on from its low forms and hops in 320 sites with the Γ point. In all it took 182 relaxations and 156 bands in r²SCAN. r²SCAN's barrier is from single points on the deciding structures, at 520 eV with one mean-value k-point. Those runs were made earlier, and aren't among the times below.", "known_error": "It missed 5 measured barriers in oxides by 0.42 eV on average (at worst 1.16 too low).", "barrier_eV": 1.04}, {"method": "HSE06", "program": "dft", "how": "r²SCAN's value, plus the change from r²SCAN to HSE06 in self-consistent single points, in 80 sites at 520 eV with one mean-value k-point.", "known_error": "It missed 5 measured barriers in oxides by 0.44 eV on average (at worst 1.17 too low).", "doubts": ["Some of these results are doubtful; see the notes after them."], "barrier_eV": 1.19, "notes_on_the_results": {"doubts": ["In earlier runs, with structures that HSE06 relaxed itself, its barrier was 1.31 eV, so r²SCAN's may not suit this or the later methods."]}}, {"method": "RPA+ on r²SCAN's orbitals", "program": "dft", "how": "r²SCAN's value, plus the change from r²SCAN to exact exchange with random-phase correlation and a local short-range correction, evaluated once on r²SCAN's orbitals. That is for the whole cell of 80 sites at 500 eV, without the cores' correlation, at the one k-point (½, ½, 0).", "known_error": "It missed 5 measured barriers in oxides by 0.47 eV on average (at worst 1.16 too low). Another k-point moved its change by up to 0.24 eV in a test with a small gap, and by 0.03 or less in four others.", "barrier_eV": 0.97, "each_run_with_its_scf": ["12.7 minutes on 32 vCPUs, with 16 GiB", "8.8 minutes on 32 vCPUs, with 16 GiB"]}, {"method": "RPA+ on HSE06's orbitals", "program": "dft", "how": "HSE06's value, plus the change from HSE06 to exact exchange with random-phase correlation and a local short-range correction, evaluated once on HSE06's orbitals. That is for the whole cell of 80 sites at 500 eV, without the cores' correlation, at the one k-point (½, ½, 0).", "known_error": "It missed 5 measured barriers in oxides by 0.47 eV on average (at worst 1.16 too low). Other k-points moved its change by up to 0.05 eV in five hops in Si and Ge.", "barrier_eV": 0.99, "each_run_with_its_scf": ["13.1 minutes on 32 vCPUs, with 24 GiB", "11.4 minutes on 32 vCPUs, with 24 GiB"]}, {"method": "CCSD(T) embedded in RPA+", "program": "dft", "how": "The value in RPA+ on HSE06's orbitals, plus the change when coupled cluster with singles, doubles and perturbative triples replaces it for 58 electrons on and around 1 N, 2 Al and 7 O, in the same cell and at the same k-point. It keeps about 8 to 11 virtual natural orbitals for each occupied one, with an MP2 correction for more. The rest of the crystal stays in RPA+.", "known_error": "It missed 5 measured barriers in oxides by 0.46 eV on average (at worst 1.13 too low). A larger region or more virtual orbitals moved it by up to 0.03 eV in five simple closed-shell hops.", "barrier_eV": 0.99, "each_run_with_its_scf_and_rpa": ["31.3 minutes on 32 vCPUs, with 40 GiB", "31.1 minutes on 32 vCPUs, with 40 GiB"]}], "warnings_in_those_runs": {"correlation_precision": "With these settings, the correlated method runs partly below double precision."}, "structures": {"about": "r²SCAN's places in the smaller cell, in Å, of the atoms near the change, at the minimum and then at the saddle, where like atoms are paired by nearness. The saddle needn't lie beside the minimum, so the arrows needn't show a single hop, and an atom's periodic image may be nearer to the guest than the place that is shown. A star marks CCSD(T)'s region.", "unit_cell_ang": [[12.009, 0.0, 0.0], [0.0, 12.009, 0.0], [0.0, 0.0, 12.009]], "supercell_ang": [[-6.005, 6.005, 6.005], [6.005, -6.005, 6.005], [6.005, 6.005, -6.005]], "atoms": ["N* 0.00 0.00 0.00 → 0.20 1.45 -0.52", "Al* -0.01 -0.42 1.97 → 0.21 -0.55 0.90", "O* -0.89 0.73 -0.45 → -1.00 1.12 -0.44", "O* 0.92 -0.42 -0.77 → 1.08 -0.71 -0.63", "O* 0.79 1.81 -2.16 → 0.52 1.90 -1.73", "O* -1.42 -1.26 1.44 → -1.33 -1.20 1.16", "O* 1.31 0.72 1.86 → 1.11 0.61 1.80", "O* 0.89 -1.67 2.94 → 0.76 -1.71 3.00", "O* -0.41 0.28 3.71 → -0.38 0.40 4.12", "Al* 1.34 2.99 -0.97 → 1.50 3.32 -0.83", "O 0.15 3.58 0.18 → 0.16 3.76 0.21", "Al 1.70 0.13 3.64 → 1.46 0.05 3.56", "O 2.63 2.45 0.11 → 2.64 2.50 0.19", "Y -1.93 -1.59 3.70 → -1.63 -1.47 3.55", "Al -1.65 3.25 0.57 → -1.69 3.29 0.59", "Y 3.00 0.08 0.52 → 2.98 0.09 0.52", "Al 1.42 0.08 -2.65 → 1.45 -0.20 -2.55", "O -0.96 -2.52 -1.21 → -0.99 -2.60 -1.24", "Al 1.48 -3.01 1.95 → 1.42 -3.00 2.00", "Al -1.67 1.52 3.45 → -1.59 1.53 3.49", "Y -1.64 1.52 -2.66 → -1.82 1.54 -2.71", "O 0.19 -3.56 0.89 → 0.19 -3.54 0.87", "O 2.62 -2.32 0.79 → 2.65 -2.38 0.90", "O -0.39 -0.34 -3.16 → -0.37 -0.28 -3.00", "Al -1.63 -2.99 0.58 → -1.64 -2.99 0.51", "O -2.11 3.31 -1.24 → -2.15 3.36 -1.25", "O -2.92 0.41 2.93 → -2.83 0.41 2.91", "Y -3.14 -0.03 0.56 → -3.13 0.02 0.54", "O -1.04 2.61 2.22 → -1.02 2.66 2.23", "Y 1.46 3.06 2.03 → 1.42 3.03 2.07", "Al -1.60 -1.46 -2.48 → -1.59 -1.46 -2.43"]}, "run_times": ["r²SCAN single point, in the DFT code, 2 runs (81 atoms): 7 to 10 s each on 16 vCPUs (AMD EPYC).", "HSE06 single point, in the DFT code, 2 runs (81 atoms): 20 to 29 s each on 16 vCPUs (AMD EPYC).", "RPA+ single point on r²SCAN's orbitals, in the DFT code, 2 runs (81 atoms): 529 to 761 s each on 32 vCPUs (AMD EPYC).", "RPA+ single point on HSE06's orbitals, in the DFT code, 2 runs (81 atoms): 687 to 785 s each on 32 vCPUs (AMD EPYC).", "CCSD(T) within RPA+ single point on HSE06's orbitals, in the DFT code, 2 runs (81 atoms): 1,866 to 1,881 s each on 32 vCPUs (AMD EPYC)."]}